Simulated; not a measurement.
{"formula": "InGa3", "space_group": "Cmcm", "property": "orbital make-up of the electronic states", "method": {"name": "r²SCAN, with Löwdin's projections of the states", "program": "our DFT code", "known_error": "In our tests on 61 crystals, our DFT code and VASP agreed within 0.05 eV on a centre and 1 point on a share nine times in ten, but another choice of orbitals often changes a share by 10 to 60% of itself, and typically moves a centre by 0.1 eV, or by 0.3 for an early metal's d and 0.7 for a metal's p."}, "notes": ["Our DFT code projects the states on free atoms' orbitals, made orthogonal by Löwdin's method, and our own script averages over energy, so counts and shares are approximate.", "A shell's centre is the mean energy of the middle 80% of its filled states, over all its element's atoms, and its marks are the means around their 10% and 90% points. Its count includes its share of the bonds, so a formally empty shell has one too.", "Energies are from the Fermi level, and states are counted down to −17 eV. A shell may have gaps between its marks, so its centre is a mean and needn't be a level. Weight in a distant band can pull a mark far out, and the centre too.", "Densities of states are of both spins, and are converged to about 5%, except beside narrow peaks and in dips. Those at the Fermi level are averaged over about 0.1 eV, so beside a steep edge they take in its tail.", "The rest of the states lies in shells that aren't named, such as most elements' outer s, or in no orbital, as between the atoms.", "These states are calculated without spin–orbit coupling, which would split In 5p."], "structure": {"cell": {"a": 4.443, "b": 11.144, "c": 6.585}, "sites": [["In", "4c", 0, 0.0592, 0.25], ["Ga", "4c", 0, 0.7799, 0.25], ["Ga", "8f", 0, 0.3803, 0.0463]], "relaxed_in": "r²SCAN", "starting_structure": "a calculated one from the Alexandria database"}, "values": {"filled_shells": {"In 5s": {"electrons_per_atom": 1.3, "centre_eV": -4.13, "lower_mark_eV": -8.6, "upper_mark_eV": -0.9}, "In 5p": {"electrons_per_atom": 1.4, "centre_eV": -4.44, "lower_mark_eV": -9.5, "upper_mark_eV": -0.8}, "Ga 4s": {"electrons_per_atom": 1.2, "centre_eV": -5.8, "lower_mark_eV": -9.9, "upper_mark_eV": -1.6}, "Ga 4p": {"electrons_per_atom": 1.9, "centre_eV": -3.99, "lower_mark_eV": -8.8, "upper_mark_eV": -0.8}}, "states_at_the_fermi_level_per_eV_per_atom": 0.34, "mean_states_per_eV_per_atom_in_ranges_from_the_fermi_level": {"−1.5 to 0 eV": 0.37, "−0.3 to 0 eV": 0.28, "0 to 0.3 eV": 0.39, "0 to 1.5 eV": 0.41}, "shares_at_the_fermi_level_percent": {"Ga 4p": 55, "Ga 4s": 17, "In 5p": 17, "In 5s": 9, "the rest": 2}, "states_at_the_fermi_level_per_eV_per_atom_of_its_element": {"In 5s": 0.13, "In 5p": 0.23, "Ga 4s": 0.077, "Ga 4p": 0.25}}, "ground_state": {"method": "r²SCAN", "program": "our DFT code", "energy_above_hull_meV_per_atom": 75, "magnetic_order": "none"}, "notes_on_the_results": {"notes": ["Within 1.5 eV of the Fermi level the density of states, per eV and atom and averaged over about 0.1 eV, is highest (0.43) at the upper end of that range. Within 1.5 eV of the Fermi level it is lowest (0.28) at −0.15 eV."]}, "run_times": {"this_property": ["Our DFT code, r²SCAN single point with density of states (8 atoms, 486 k-points, 2,560-point k-mesh for the density of states): 33 s on 16 vCPUs (AMD EPYC)."]}}